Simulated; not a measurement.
{"formula": "Na2Ag2US4", "space_group": "C2/m", "property": "effective masses", "method": {"name": "r²SCAN without spin–orbit coupling or phonons, as the bare bands' conductivity masses, averaged over each edge's carriers at 300 K", "program": "The DFT code and BoltzTraP2 26.3.1"}, "notes": ["A carrier's mass is the harmonic mean over directions.", "The distance to the next band is the least at one k-point, among the states within 0.1 eV of the edge.", "A density-of-states mass is that of one band with both spins which would hold as many carriers.", "The moments are held in their order, which a real crystal may have lost at 300 K. Another order, even of nearly the same energy, can halve or double a heavy mass.", "Values are capped at 50 mₑ. A heavier mass is only rough, and the interpolation's noise can make it far too light.", "In reality an actinide's 5f bands are much changed by spin–orbit coupling and by correlation, which are left out, so the figures for any edge that is made of them are only a rough guide.", "Coordinates of k are in the reciprocal axes of the conventional cell.", "The remaining notes are on the crystal's structure and ground state.", "A partly filled 5f shell has several states in r²SCAN, and a calculation can end in one that is up to 0.1 eV per atom above the lowest, with another gap and another ranking of the magnetic orders.", "The ground state's moments on uranium are the spins alone, without the orbital moments that spin–orbit coupling brings. The real moments on uranium, and their order, may be quite different, or they may vanish.", "r²SCAN puts the filled 5f levels of uranium too high and the empty ones too low, so the real gap may be much wider than r²SCAN's.", "With spin–orbit coupling a gap in r²SCAN is usually too narrow, so it needn't be nearer the real one than the gap without.", "r²SCAN can choose the wrong magnetic order, or give one to a crystal that really has none."], "caution": "Some of these results are doubtful; see the notes after them.", "values": {"electron_mass_mₑ": 4.0, "electron_masses_by_direction_mₑ": {"at 4° from a": 2.6, "along b": 3.5, "at 4° from the normal to the ab plane": 12}, "electron_density_of_states_mass_mₑ": 3.4, "effective_density_of_conduction_states_at_300_K_per_cm3": 1.6e+20, "conduction_bottom_at": "zone-boundary point k = (1, 0, 0)", "distance_to_the_next_conduction_band_of_its_spin_eV": 0.11, "distance_to_the_conduction_bottom_of_the_other_spin_eV": 0.61, "hole_mass_mₑ": 2.3, "hole_masses_by_direction_mₑ": {"along b": 0.83, "at 3° from a": 9.9, "at 3° from the normal to the ab plane": "over 50"}, "hole_density_of_states_mass_mₑ": 2.9, "effective_density_of_valence_states_at_300_K_per_cm3": 1.2e+20, "valence_top_at": "zone-boundary point k = (0, 0, 0.5)", "distance_to_the_next_valence_band_of_its_spin_eV": 0.38, "distance_to_the_valence_top_of_the_other_spin_eV": 1.02}, "structure": {"cell": {"a": 14.998, "b": 4.048, "c": 7.588, "beta": 118.95}, "sites": [["Na", "4i", 0.1519, 0, 0.5465], ["Ag", "4i", 0.3256, 0, 0.0454], ["U", "2a", 0, 0, 0], ["S", "4i", 0.2078, 0, 0.2094], ["S", "4i", 0.486, 0, 0.7418]], "relaxed_in": "r²SCAN", "starting_structure": "a calculated one from the Alexandria database"}, "ground_state": {"method": "r²SCAN", "program": "dft", "energy_above_hull_meV_per_atom": 42, "magnetic_order": "ferromagnetic", "kind_of_order_is_decided_in_this_method": false}, "notes_on_the_results": {"notes": ["Holes, whose edge lies at the zone-boundary point k = (0, 0, 0.5): 0.83 mₑ along b, 9.94 at 3° from a and 83 at 3° from the normal to the ab plane, with a harmonic mean of 2.27. Their density-of-states mass, that of one band with both spins which would hold as many carriers as all their valleys do, is 2.87 mₑ. At the edge's own wavevector, the next band of its spin lies 0.56 eV lower. Among the states within 0.1 eV of the edge, that vertical distance falls to about 0.38 eV. The other spin's edge lies about 1.02 eV lower.", "HSE06 puts the valence top at Γ, so the holes' masses may differ from these.", "The gap of these bands, 0.57 eV, is well under HSE06's, 2.34, so their edges may be other states than the real ones, or have other shapes.", "The remaining notes are on the crystal's structure and ground state.", "The magnetic order is undecided, since the lowest states are too close to rank with confidence.", "The magnetic order is in doubt, since the runs that ranked the orders may have filled the orbitals differently."], "on_the_method": {"known_error": "We have no test on magnets or on bands as narrow as its electrons', whose masses depend strongly on the functional, and whose real carriers often hop as small polarons."}}, "run_times": {"this_property": ["r²SCAN single point with band energies, 5 runs (9 atoms, 200 k-points, spin-polarised): from 21 s (bands at 295 k-points) to 29 s (bands at 320 k-points) on 16 vCPUs (Intel Xeon), summing to 2.1 min.", "BoltzTraP2, band interpolation and Boltzmann transport (9 atoms, 5 bands, 597 irreducible k-points): 7 s on 4 vCPUs (AMD EPYC).", "Together these used 34 vCPU-minutes."]}}